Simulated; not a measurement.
{"formula": "BaPdSn2Ge", "space_group": "I4mm", "property": "band gap", "method": {"name": "HSE06, without phonons or spin–orbit coupling", "program": "dft", "known_error": "In our tests HSE06 closed several narrow gaps, of up to 0.3 eV, and an optical one of 0.75 eV. A zero can also be false where the real crystal has a lower symmetry."}, "values": {"band_gap_eV": 0.0, "band_gap_with_spin_orbit_eV": null}, "structure": {"cell": {"a": 4.791, "c": 11.015}, "sites": [["Ba", "2a", 0, 0, 0], ["Pd", "2a", 0, 0, 0.3596], ["Sn", "4b", 0, 0.5, 0.2452], ["Ge", "2a", 0, 0, 0.5878]], "relaxed_in": "r²SCAN", "starting_structure": "a calculated one from the Open Quantum Materials Database"}, "ground_state": {"method": "r²SCAN", "program": "dft", "energy_above_hull_meV_per_atom": 2, "band_gap_eV": 0.0, "band_gap_with_spin_orbit_eV": 0.0, "magnetic_order": "none"}, "notes_on_the_results": {"notes": ["HSE06 with spin–orbit coupling wasn't run, since so plain a metal would have no gap with it either."]}, "run_times": {"this_property": ["HSE06 single point with band energies (5 atoms, 147 k-points, bands at 9 k-points): 24 s on 16 vCPUs (AMD EPYC)."]}}